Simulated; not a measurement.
{"material": "amorphous Hf₄₀Ta₃₅Ba₂₅ oxide", "nominal_atomic_percent": {"Ba": 8.55, "Hf": 13.68, "O": 65.81, "Ta": 11.97}, "how_its_cells_were_made": "The learned potential PET-MAD-S 1.6 cooled 6 melts of about 101 atoms (starting temperature 4500 K) at 98 to 99 K/ps, with its pressure corrected to DFT's, to 45% of their starting temperature, and then to 300 K in a few ps. VASP, in r²SCAN+rVV10 without spin, then relaxed each glass's atoms and volume at 0 K. Springs kept the hot anions from pairing. So fast a quench leaves more disorder than a real glass has, and the composition may really crystallise or unmix.", "cell": "Number 3 of 6. One cell's values scatter about the glass's.", "atoms_in_the_cell": {"Ba": 9, "Hf": 13, "O": 65, "Ta": 12}, "structure": {"method": "A learned potential's quench, last relaxed in r²SCAN+rVV10 by our DFT code.", "cubic_cell_side_angstrom": 11.382, "positions_angstrom": {"Ba": [[8.96, 10.8, 5.87], [3.95, 4.38, 4.91], [10.16, 2.98, 2.37], [9.68, 7.29, 7.67], [10.59, 6.34, 0.16], [4.27, 10.64, 1.51], [9.3, 6.93, 3.74], [1.39, 10.18, 8.63], [1.79, 1.15, 3.94]], "Hf": [[6.38, 7.5, 5.86], [6.89, 4.7, 0.95], [6.82, 1.63, 3.33], [4.1, 7.51, 8.22], [3.79, 4.55, 10.03], [1.03, 2.56, 10.76], [6.83, 6.01, 9.34], [6.27, 2.88, 8.38], [4.9, 11.0, 8.79], [2.49, 2.39, 7.85], [4.72, 6.98, 0.68], [2.23, 4.54, 1.54], [5.06, 0.98, 5.75]], "O": [[0.31, 8.06, 3.96], [1.82, 4.02, 9.26], [4.95, 10.33, 6.67], [4.32, 7.58, 6.25], [4.86, 6.56, 9.94], [8.63, 5.07, 1.67], [10.41, 2.89, 10.5], [8.56, 4.8, 9.56], [10.99, 10.65, 10.56], [11.15, 9.07, 6.39], [9.67, 1.2, 8.55], [2.97, 3.24, 0.03], [11.0, 2.42, 5.19], [6.59, 5.67, 5.12], [0.52, 4.12, 0.74], [2.4, 3.53, 3.16], [8.2, 8.11, 5.85], [10.67, 10.91, 2.04], [5.37, 0.57, 10.64], [6.22, 7.46, 7.94], [7.58, 2.16, 9.88], [3.32, 5.58, 8.25], [6.85, 6.61, 0.12], [8.23, 7.56, 9.74], [1.58, 4.02, 6.59], [3.98, 11.04, 4.3], [4.99, 2.05, 3.87], [6.89, 2.62, 1.24], [5.31, 5.44, 1.89], [6.79, 0.45, 4.91], [8.82, 0.46, 0.2], [11.08, 4.86, 3.98], [6.04, 0.96, 7.75], [8.77, 9.54, 3.57], [3.16, 5.82, 0.15], [0.52, 8.6, 1.0], [3.33, 0.54, 8.34], [5.86, 2.96, 6.22], [1.11, 1.54, 9.03], [2.01, 7.53, 7.6], [8.61, 9.04, 0.91], [2.34, 10.55, 11.1], [1.85, 10.24, 2.44], [6.82, 0.07, 1.76], [3.49, 8.1, 1.75], [8.19, 2.97, 7.37], [3.98, 9.25, 9.09], [9.5, 9.85, 8.42], [6.56, 4.85, 7.71], [5.63, 8.83, 0.24], [9.22, 4.94, 5.87], [4.24, 3.05, 8.63], [0.94, 1.24, 0.9], [3.18, 1.89, 6.03], [5.92, 4.27, 10.35], [0.28, 6.33, 9.26], [7.69, 3.28, 4.17], [0.42, 6.26, 6.28], [2.73, 8.14, 4.28], [1.43, 6.32, 2.16], [5.64, 8.68, 4.38], [8.81, 0.94, 3.23], [2.3, 9.69, 6.16], [10.76, 4.14, 7.85], [7.44, 10.4, 10.06]], "Ta": [[7.47, 4.1, 5.85], [8.86, 10.72, 2.21], [11.1, 4.17, 5.66], [1.36, 5.6, 7.98], [7.39, 8.69, 10.99], [9.49, 3.25, 8.9], [7.01, 1.12, 0.01], [9.4, 11.14, 9.68], [4.05, 9.4, 5.18], [1.18, 8.14, 5.74], [0.85, 10.64, 0.78], [1.66, 8.14, 2.5]]}}, "density": {"method": "The volume that VASP's r²SCAN+rVV10 gave after the learned potential's quench.", "known_error": "It was 4% from the measured density (root mean square) in 45 oxide glasses and dense films.", "g_per_cm3": 7.62}, "thermal_conductivity": {"method": "Calculated by the harmonic theory of Allen and Feldman, in r²SCAN+rVV10 without spin, by our plane-wave PAW DFT code. That relaxed the cell's atoms again at its volume, to 0.003 eV/Å, and found its force constants by perturbation theory, at 500 eV and Γ. They were interpolated to 4×4×4 wavevectors, with the long-ranged forces of the Born charges. A mode's diffusivity sums its couplings to the others by the heat flux, and we gave that sum's delta function a Gaussian's standard deviation of 1 meV, which is four spacings of the lower half of the modes. The modes have Bose–Einstein statistics, and the structure is frozen at every temperature. Anharmonicity, the long free paths of sound waves, any electrons' heat and a film's interfaces are left out.", "known_error": "It usually reads low, and it failed its check on films. For about 55 bulk oxide glasses at room temperature, it gave a median 0.8 of the measured value, and 0.65 to 1.1 for eight in ten. About a quarter of those were measured as diffusivities, which we multiplied by our own heat capacities. For 19 oxide and nitride films the median was 0.8 too, but that range was 0.5 to 1.6, and it predicted the changes between one laboratory's films no better than assuming none. In–Zn and In–Ga–Zn oxides read 0.45 to 0.75, and no oxide of Hf or Zr could be checked. Other temperatures are nearly unchecked, and the cold values can be much lower still, as Si₃N₄'s was at 100 K.", "at_300_k_w_per_m_k": 0.574, "along_x_y_and_z_at_300_k_w_per_m_k": [0.593, 0.594, 0.535], "by_temperature_w_per_m_k": {"100 K": 0.316, "150 K": 0.41, "200 K": 0.482, "250 K": 0.535, "300 K": 0.574, "400 K": 0.623, "500 K": 0.652, "600 K": 0.668}}, "dielectric_response": {"method": "Perturbation theory in r²SCAN+rVV10 by our DFT code, on a shifted 2×2×2 mesh, with the ions' part from the harmonic modes at Γ. One soft mode can dominate that part in a cell.", "known_error": "These weren't themselves checked against measurements. In 356 oxide cells both constants were a median 2% above those of a method in VASP, whose static constant erred by about 25% against measured oxides. That one was 1.6 to 1.8 times too high for five of nine films with much La or Zr, and only 0.4 to 0.6 of the four highest measured constants, those of Nb₂O₅, SrTa₂O₆, LaLuO₃ and a bismuth borate.", "electronic_dielectric_constant": 3.88, "static_dielectric_constant": 14.6, "mean_born_charges_e": {"Ba": 2.87, "Hf": 4.66, "O": -2.35, "Ta": 5.5}}, "run_times": ["r²SCAN+rVV10 relaxation, perturbation theory with a field and Allen–Feldman sums in our DFT code (99 atoms): 884 s on 16 vCPUs (AMD EPYC)."]}